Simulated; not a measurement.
{"material": "amorphous SiO₂/largely crystalline HfO₂ with an oxide layer of 75% Al and 25% Ba", "family": "dipole layers between amorphous silica and largely crystalline hafnia", "design": {"dopant": "Ba", "codopant": "Al", "share": 75}, "added_cations_1e14_per_cm2": {"Al": 5.44, "Ba": 1.81}, "method": "Learned potentials made this structure. NEP89 quenched the two films, and PET-MAD relaxed them, and then, with every mass set to 25 u, melted the middle of the stack at 5000 K, held it at 3200 K for 4.5 ps, cooled it to 1400 K in 9 ps and then to 100 K, and relaxed it. r²SCAN at 500 eV (PAW, Γ point, dipole correction) then relaxed it for up to 12 steps, towards 0.12 eV/Å. Atoms tagged 0 stayed where the potentials put them, and those tagged 2 moved as one body. The undoped stacks' and crystalline oxides' values were calculated beforehand in the DFT code, with the same PAW files. A threshold shift is the vacuum step of a blank, which is the same stack with a layer of HfO₂, less this stack's.", "check_against_measurements": "This method missed its check: for six elements, differences between mean shifts were 0.32 V off, where 0.25 was allowed and predicting no change gives 0.44. That supports a large change's direction, and not its size. The other quantities are unchecked. Measured with Al alone, in other stacks: +40 mV for each 10¹⁴/cm² (Suarez-Segovia et al., IEEE Electron Device Letters), and +0.12 V for 0.56 nm of its oxide (Zheng et al., IEEE Transactions on Electron Devices, 2022). No measured shift was compared for Ba.", "limits": "There is no silicon channel, gate metal or fixed charge, and the layer was put at the interface by hand. The potentials have no explicit long-range electrostatics. PET-MAD's energies favour large dipoles more than r²SCAN's do, so it probably exaggerates differences between layers. The slab's free faces can set its gap. The melt's height is fixed by an assumed volume for each oxide, which the added thickness mostly repeats.", "note": "This is one small glass. Its step scatters from glass to glass by 0.6 to 1.2 V, depending on the layer, so only the mean of many is a prediction. A state's shares are as the DFT code divides it among the atoms, and another division would give other shares.", "zero_of_the_shifts": "The blank only adds HfO₂ to HfO₂, which should shift nothing, yet its vacuum step lies 0.26 ± 0.05 V from that of the stack with no layer, for an unknown cause. So the zero of these shifts is unsure by about that much, and those from the blank were mostly more negative than the measured ones.", "threshold_shift_of_all_cells_V": {"mean": -0.43, "standard_error": 0.08, "cells": 127, "mean_from_the_stack_with_no_layer": -0.165}, "r2SCAN": {"vacuum_step_hafnia_less_silica_eV": -1.065, "slab_gap_eV": 3.256, "highest_filled_state_shares": {"Si": 0.0, "O": 0.94, "Hf": 0.06, "Al": 0.0, "Ba": 0.0}, "lowest_empty_state_shares": {"Si": 0.0, "O": 0.44, "Hf": 0.56, "Al": 0.0, "Ba": 0.0}, "threshold_shift_V": -0.096, "largest_force_left_eV_per_angstrom": 0.096, "dopants": {"Al": {"effective_coordination_number": 4.43, "oxygen_bond_angstrom": 1.819, "share_of_its_oxygens_on_Si": 0.3, "share_of_its_oxygens_on_Hf": 0.74}, "Ba": {"effective_coordination_number": 5.19, "oxygen_bond_angstrom": 2.742, "share_of_its_oxygens_on_Si": 0.6, "share_of_its_oxygens_on_Hf": 0.5}}, "Si_O_Si_bridges": 42, "oxygens_on_one_Si": 12, "O_O_bonds": 0}, "structure_from_the_learned_potentials": {"cell_angstrom": [10.5, 10.5, 29.0], "elements": "Si Si O O Si O Si O Si Si O O O O O O Si O O Si O O Si O O O O O Si O O O O Si O O Si Si O O Si O Si Si O O Si Si O O O O O O Si O O O O O O O Si O O Si O Si Si O O Si O O O O O O Hf O Hf O O O Hf O O O O O O O Hf O O Hf O O O Hf O Hf Hf Hf Hf O Hf O Hf Hf O Hf O O O O O Hf O O Hf Hf O O Hf Hf O O O O O O O O O Hf Hf O O O Hf O Hf Hf Al Al Al O Al O O Al O O Al O O O Ba O Ba O O", "tags": "0101000011100001110111100100111111100110000111000101011000111001111011102221111221112111112212221111212212212112212121122121211112111222112111121111111111111111111", "positions_angstrom": [[4.026, 0.804, 6.068], [9.402, 3.252, 10.385], [7.85, 9.579, 5.222], [9.574, 3.465, 12.007], [6.425, 9.243, 5.98], [7.815, 1.216, 8.436], [9.622, 6.257, 5.897], [5.628, 2.714, 8.715], [4.947, 7.78, 10.788], [2.832, 2.46, 10.467], [1.4, 5.903, 11.944], [0.784, 2.546, 5.377], [5.471, 4.987, 5.428], [0.204, 5.222, 5.197], [9.85, 6.064, 7.516], [5.658, 7.68, 9.341], [6.878, 2.019, 9.492], [1.806, 9.981, 9.459], [6.724, 6.075, 7.489], [6.627, 6.43, 9.026], [10.128, 4.386, 9.487], [3.72, 3.812, 10.208], [1.319, 6.55, 13.463], [9.876, 7.841, 5.55], [8.093, 5.905, 5.388], [4.699, 9.351, 11.074], [2.8, 4.302, 5.316], [1.184, 4.244, 7.39], [7.217, 7.561, 12.879], [6.323, 1.054, 10.686], [1.492, 6.221, 9.286], [2.207, 2.06, 9.057], [5.134, 2.73, 14.763], [4.809, 4.081, 9.003], [5.858, 5.136, 9.649], [3.598, 0.368, 7.601], [8.024, 10.09, 8.345], [2.111, 6.718, 10.714], [5.943, 7.205, 11.919], [4.524, 2.376, 5.912], [1.084, 0.961, 5.68], [5.212, 10.276, 5.596], [9.383, 9.387, 5.792], [8.709, 8.093, 10.373], [0.452, 7.786, 13.976], [0.808, 10.466, 11.925], [1.238, 4.073, 5.778], [2.177, 0.593, 8.39], [4.113, 4.438, 7.569], [2.796, 9.509, 13.848], [6.049, 7.687, 5.581], [3.727, 6.695, 10.706], [2.629, 0.649, 5.2], [8.112, 6.796, 9.579], [5.039, 0.392, 11.454], [6.734, 9.429, 7.582], [9.28, 9.691, 7.397], [1.032, 0.646, 7.268], [7.788, 3.216, 10.105], [1.788, 2.719, 11.657], [1.936, 8.23, 11.272], [10.432, 10.447, 5.099], [4.257, 4.004, 6.011], [7.984, 9.437, 9.822], [10.044, 1.766, 10.316], [0.995, 9.389, 10.708], [10.248, 8.512, 10.156], [0.467, 5.274, 8.41], [3.27, 8.17, 14.637], [8.529, 7.704, 11.92], [2.311, 7.848, 15.905], [6.55, 6.152, 5.895], [5.589, 9.82, 23.089], [8.054, 8.401, 21.747], [3.039, 9.943, 23.203], [7.128, 2.116, 16.661], [1.174, 10.029, 19.589], [0.284, 1.447, 21.145], [4.198, 0.545, 14.77], [0.062, 9.971, 23.246], [9.89, 1.397, 22.893], [9.409, 1.227, 17.223], [0.252, 8.252, 21.197], [4.877, 3.651, 17.863], [9.657, 4.734, 22.76], [0.519, 8.254, 17.495], [1.494, 6.77, 19.514], [10.263, 5.584, 17.029], [6.469, 7.05, 17.028], [1.824, 2.99, 19.396], [3.15, 6.601, 23.13], [8.078, 4.549, 21.576], [7.549, 0.508, 18.144], [0.654, 3.06, 23.039], [8.523, 6.426, 23.22], [6.81, 10.005, 21.52], [4.717, 8.73, 15.121], [4.119, 7.803, 18.368], [5.566, 4.653, 21.08], [2.786, 2.948, 17.604], [5.618, 1.344, 21.284], [6.016, 8.065, 18.875], [4.293, 8.283, 22.641], [1.983, 3.056, 21.514], [0.223, 1.297, 19.015], [2.806, 8.31, 21.227], [1.695, 10.006, 21.596], [0.065, 1.528, 13.698], [4.345, 1.097, 22.894], [0.331, 1.59, 15.74], [0.372, 4.768, 21.075], [9.716, 8.076, 22.798], [0.463, 6.486, 23.102], [5.597, 8.13, 20.963], [2.884, 4.848, 21.286], [2.291, 5.067, 17.758], [5.871, 1.787, 23.901], [6.357, 4.138, 19.202], [9.17, 10.484, 19.377], [8.741, 3.006, 23.602], [7.019, 6.375, 21.703], [0.442, 4.959, 18.974], [8.129, 0.916, 22.172], [2.44, 1.315, 14.401], [4.413, 4.984, 22.795], [6.877, 8.363, 15.53], [7.31, 2.398, 19.142], [6.385, 10.028, 19.487], [6.824, 6.25, 19.536], [3.57, 3.061, 22.964], [4.111, 1.475, 16.721], [8.171, 8.373, 18.525], [8.869, 7.852, 15.957], [5.642, 6.813, 23.077], [2.823, 1.192, 21.372], [1.777, 6.51, 21.532], [8.408, 6.518, 17.585], [1.606, 3.332, 15.958], [6.102, 4.339, 23.581], [1.506, 1.319, 17.439], [2.428, 7.125, 17.785], [6.657, 9.916, 16.719], [10.094, 8.567, 19.231], [6.931, 2.854, 22.662], [5.48, 2.601, 16.475], [8.567, 3.045, 17.305], [0.201, 1.921, 11.973], [7.664, 4.587, 17.633], [1.287, 10.498, 13.692], [7.246, 6.432, 14.035], [5.148, 0.61, 13.044], [0.309, 4.547, 15.758], [9.896, 3.271, 18.569], [2.976, 6.83, 13.724], [0.105, 8.381, 15.682], [9.495, 3.338, 15.695], [7.089, 8.974, 13.645], [9.537, 6.429, 19.304], [7.647, 3.862, 13.642], [3.772, 1.254, 10.956], [3.09, 3.838, 13.564], [0.88, 5.246, 14.305], [0.422, 10.079, 15.247]]}, "structure_after_r2SCAN": {"cell_angstrom": [10.5, 10.5, 29.0], "elements": "Si Si O O Si O Si O Si Si O O O O O O Si O O Si O O Si O O O O O Si O O O O Si O O Si Si O O Si O Si Si O O Si Si O O O O O O Si O O O O O O O Si O O Si O Si Si O O Si O O O O O O Hf O Hf O O O Hf O O O O O O O Hf O O Hf O O O Hf O Hf Hf Hf Hf O Hf O Hf Hf O Hf O O O O O Hf O O Hf Hf O O Hf Hf O O O O O O O O O Hf Hf O O O Hf O Hf Hf Al Al Al O Al O O Al O O Al O O O Ba O Ba O O", "tags": "0101000011100001110111100100111111100110000111000101011000111001111011102221111221112111112212221111212212212112212121122121211112111222112111121111111111111111111", "positions_angstrom": [[4.026, 0.804, 6.068], [9.434, 3.245, 10.416], [7.85, 9.579, 5.222], [9.604, 3.451, 12.042], [6.425, 9.243, 5.98], [7.815, 1.216, 8.436], [9.622, 6.257, 5.897], [5.628, 2.714, 8.715], [4.987, 7.836, 10.772], [2.847, 2.488, 10.471], [1.589, 5.835, 11.958], [0.784, 2.546, 5.377], [5.471, 4.987, 5.428], [0.204, 5.222, 5.197], [9.85, 6.064, 7.516], [5.743, 7.708, 9.355], [6.9, 2.043, 9.485], [1.845, 9.962, 9.455], [6.724, 6.075, 7.489], [6.664, 6.428, 9.026], [10.16, 4.38, 9.509], [3.719, 3.846, 10.192], [1.557, 6.454, 13.486], [9.876, 7.841, 5.55], [8.093, 5.905, 5.388], [4.707, 9.406, 11.022], [2.8, 4.302, 5.316], [1.184, 4.244, 7.39], [7.255, 7.601, 12.881], [6.367, 1.07, 10.674], [1.501, 6.212, 9.287], [2.21, 2.051, 9.076], [5.404, 2.708, 14.796], [4.821, 4.09, 8.997], [5.871, 5.146, 9.642], [3.598, 0.368, 7.601], [8.024, 10.09, 8.345], [2.169, 6.693, 10.698], [5.938, 7.302, 11.964], [4.524, 2.376, 5.912], [1.084, 0.961, 5.68], [5.212, 10.276, 5.596], [9.383, 9.387, 5.792], [8.734, 8.092, 10.358], [0.661, 7.651, 14.028], [0.903, 10.443, 11.939], [1.238, 4.073, 5.778], [2.177, 0.593, 8.39], [4.113, 4.438, 7.569], [2.959, 9.454, 13.832], [6.049, 7.687, 5.581], [3.777, 6.755, 10.622], [2.629, 0.649, 5.2], [8.156, 6.786, 9.564], [5.08, 0.428, 11.437], [6.734, 9.429, 7.582], [9.28, 9.691, 7.397], [1.032, 0.646, 7.268], [7.831, 3.226, 10.081], [1.838, 2.746, 11.686], [1.928, 8.184, 11.279], [10.432, 10.447, 5.099], [4.257, 4.004, 6.011], [7.994, 9.433, 9.82], [10.086, 1.761, 10.367], [1.031, 9.373, 10.709], [10.265, 8.537, 10.144], [0.467, 5.274, 8.41], [3.478, 8.133, 14.622], [8.55, 7.685, 11.9], [2.57, 7.788, 15.917], [6.55, 6.152, 5.895], [5.932, 9.758, 23.115], [8.398, 8.339, 21.772], [3.383, 9.882, 23.228], [7.444, 2.044, 16.644], [1.505, 9.955, 19.619], [0.631, 1.38, 21.177], [4.382, 0.448, 14.788], [0.406, 9.91, 23.271], [10.234, 1.335, 22.918], [9.722, 1.163, 17.287], [0.599, 8.179, 21.235], [5.199, 3.527, 17.895], [10.001, 4.673, 22.785], [0.768, 8.189, 17.509], [1.805, 6.733, 19.532], [10.596, 5.547, 17.06], [6.764, 6.985, 17.057], [2.165, 2.917, 19.426], [3.494, 6.539, 23.156], [8.422, 4.487, 21.601], [7.88, 0.422, 18.166], [0.998, 2.998, 23.064], [8.867, 6.365, 23.246], [7.154, 9.943, 21.545], [4.91, 8.747, 15.118], [4.419, 7.753, 18.374], [5.911, 4.581, 21.1], [3.106, 2.873, 17.629], [5.962, 1.283, 21.309], [6.322, 8.018, 18.89], [4.637, 8.222, 22.666], [2.327, 2.994, 21.539], [0.553, 1.222, 19.048], [3.15, 8.248, 21.252], [2.039, 9.945, 21.622], [0.247, 1.514, 13.737], [4.689, 1.035, 22.919], [0.626, 1.532, 15.766], [0.719, 4.712, 21.102], [10.059, 8.014, 22.823], [0.807, 6.425, 23.127], [5.932, 8.066, 20.989], [3.228, 4.787, 21.311], [2.627, 5.012, 17.799], [6.215, 1.726, 23.927], [6.678, 4.082, 19.209], [9.499, 10.408, 19.426], [9.085, 2.945, 23.627], [7.363, 6.314, 21.728], [0.761, 4.905, 19.005], [8.473, 0.855, 22.197], [2.612, 1.238, 14.473], [4.757, 4.922, 22.82], [7.136, 8.288, 15.546], [7.68, 2.352, 19.111], [6.721, 9.971, 19.52], [7.136, 6.187, 19.546], [3.913, 2.999, 22.989], [4.408, 1.36, 16.713], [8.489, 8.307, 18.559], [9.118, 7.769, 15.96], [5.986, 6.751, 23.102], [3.167, 1.13, 21.397], [2.12, 6.449, 21.558], [8.721, 6.468, 17.621], [1.933, 3.275, 16.007], [6.445, 4.278, 23.606], [1.821, 1.249, 17.462], [2.729, 7.069, 17.8], [6.953, 9.816, 16.78], [10.417, 8.497, 19.278], [7.274, 2.792, 22.687], [5.779, 2.476, 16.489], [8.867, 2.96, 17.392], [0.267, 1.941, 12.017], [7.986, 4.531, 17.648], [1.448, 10.468, 13.68], [7.285, 6.485, 14.058], [5.232, 0.619, 13.025], [0.644, 4.479, 15.814], [10.228, 3.217, 18.619], [3.209, 6.786, 13.712], [0.352, 8.308, 15.703], [9.821, 3.283, 15.791], [7.236, 9.005, 13.677], [9.844, 6.354, 19.347], [7.891, 3.829, 13.909], [3.823, 1.325, 10.99], [3.397, 3.757, 13.529], [1.199, 5.129, 14.33], [0.623, 10.008, 15.244]]}, "run_times": ["melt and quench of 2 cells with the learned potential PET-MAD, 64 runs (163 atoms): 2,420 to 5,878 s each on 4 vCPUs (AMD EPYC, Intel Xeon).", "r²SCAN relaxation, 127 runs (163 atoms): 106 to 1,000 s each on 16 vCPUs (AMD EPYC, Intel Xeon).", "HSE06 single point, 4 runs (163 atoms): 404 to 1,352 s each on 16 vCPUs (AMD EPYC, Intel Xeon)."]}